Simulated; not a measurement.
{"defect": "N in place of O", "place": "6.4 Å into the amorphous In₃GaZn₂O₈ from interface 1, amorphous In₃GaZn₂O₈ under amorphous HfO₂", "stack": "amorphous HfO₂ on amorphous In₃GaZn₂O₈", "series": ["N on the O site in a stack of amorphous HfO₂ on amorphous In₃GaZn₂O₈, by its depth at interface 1, amorphous In₃GaZn₂O₈ under amorphous HfO₂"], "model": "The clean cell has 260 atoms and is 11.0 × 11.0 Å in the plane. It repeats 14 Å of amorphous In₃GaZn₂O₈ and 12 Å of amorphous HfO₂, with no vacuum. The periodic stack has 14 Å of amorphous In₃GaZn₂O₈ and 12 Å of amorphous HfO₂, with two abrupt interfaces and no hydrogen. Both glasses were melted and quenched together, with walls to keep their cations from mixing, on the learned potential NEP89, and then annealed on the learned potential PET-MAD, while a restraint kept the layers from polarising along the normal. This one was chosen from 8 that r²SCAN relaxed, by their energies, gaps, built-in fields and odd coordinations. It was quenched as InGaZnO₄, and In then replaced half of the Ga, evenly in depth and on the sites with more neighbours. r²SCAN aged it by keeping whichever of 812 local disturbances lowered it, and relaxed its atoms and its period at a fixed area. The glass rearranged on that replacement, with atoms moving by up to 2.3 Å, so a site may have other neighbours than in the InGaZnO₄ stack. The disorder of so small a cell leaves a built-in field of about 0.4 V/nm in the amorphous In₃GaZn₂O₈, in r²SCAN. It is one model of many possible local structures.", "method": "Plane-wave PAW DFT in our DFT code, with waves that fade out about a cutoff of 510 eV and end at 561, the one k-point (¼, ¼, ¼) and 0.01 eV of Gaussian smearing. The meta-GGA r²SCAN and the screened hybrid HSE06 each relaxed all the atoms, at a fixed lattice. The learned potential PET-MAD, which knows no charge, relaxed 48 starts near this site and proposed 17 forms. Rough neutral single points, and then the relaxed states' orbitals, suggested which charges could be stable with the Fermi level between about -0.2 and 2.5 eV on HSE06's scale below. No charge past ±4 was tried, nor past ±2 in a cell that differs from the clean one only by an O atom or an added H. This case is an exception, as its search went on to +5. r²SCAN relaxed the likeliest forms, and some that were built by rule, with the charge +5, +4, +3, +2, +1, 0 or −1. In each charge that it held, it also relaxed any new form among the lowest two that another learned potential found from those forms and 32 or more distortions. That search had two rounds, whose starts and forms are counted together, repeats included. The second had more and other distortions, and handed up to twice as many forms to r²SCAN. HSE06 relaxed the lowest of them and further starts, with the charge +5, +4, +3, +2, +1, 0 or −1. Each charge's lowest state was then solved again, in every functional, with a free spin and a search for lower electronic states. A charge counts only if it stays at the defect. Its periodic images are removed by this study's own solution of Komsa and Pasquarello's model, with a Gaussian charge and a fitted dipole between layers of calculated permittivity, lined up at the far atoms. As a check, HSE06 relaxed each state again in a cell of twice the area, without that search. A layer's band edges are calculated apart, in the same functional on a k-mesh, and lined up by the potential at its inner atoms. They are the bulk material's, and lack a thin layer's confinement, though a monolayer's are those of the lone sheet. A crystal's have r²SCAN's shift from spin–orbit coupling, which nothing else has, and a glass's lie in the tails of its bands. No energy has vibrations or temperature.", "known_errors": "Against 10 measured levels of dangling bonds at Si and SiC under SiO₂, HSE06 was 0.58 eV off on average (28% of the gap). That failed our check, as it did no better between like cases than predicting no change. On Si its +1/0 levels were on average 0.31 eV too low (28%), and its 0/−1 levels 0.13 eV too high (12%). On SiC those of a C adatom over a second-layer C, which may not be the measured centre, were 2.01 eV too high (62%). Against 46 measured levels of main-group defects in bulk crystals, placed in the middle of such stacks' channels, HSE06 gave a value for 43, and was 0.13 eV off on average (7% of the gap). That missed our marks, but beat predicting no change between like cases. Against 24 measured levels of transition metals placed likewise, HSE06 was 0.18 eV off on average (13% of the gap). That passed our check. Against 9 measured levels in insulators, which are less surely assigned, HSE06 gave a value for 7, and was 0.54 eV off on average (8% of the insulator's calculated gap), mostly too low. That missed our marks, but beat predicting no change between like cases. Against 36 measured valence offsets at insulators, HSE06 was 0.73 eV off on average (36% of their size), mostly too low. That missed our marks, but beat predicting no change between like cases. HSE06's isotropic hyperfine couplings were a median of 22% from 9 measured ones. That missed our marks, but beat predicting no change between like cases. A 4×4 k-mesh moved r²SCAN's formation energies of seven defects by up to 0.03 eV (about 1%) in a stack on Si that is 12 Å wide, and a Si vacancy's by 0.18 eV (about 5%) in one of 11 Å. The search for forms had one round unless the method says two, and it can miss a lower one, above all in a glass. After one round, a harder search put some charge over 0.1 eV lower in r²SCAN in 18 of 70 random defects, by 0.55 eV on average (19% of those formation energies) and up to 1.3. After two, a third round did so in 8 of 50 others, by 0.47 eV on average (23% of those formation energies) and up to 1.0. A state with fewer than two unpaired electrons had our DFT code's light search for lower electronic states, and its standard one lowered none of 180 such states. In 139 defects, VASP's r²SCAN levels on the same structures differed by 0.02 eV on average (0.8% of the first layer's HSE06 gap).", "notes": ["In HSE06 these atoms have left their sites in the clean stack, by up to 2.3 Å: in charge +5 and +4, N261 and O121; in charge +3, +2 and +1, N261. The energies and levels of such a charge include that rearrangement.", "A cell of twice the area moves HSE06's energy of charge +5 by +0.28 eV and +4 by +0.19 eV, so the values aren't converged to better than that.", "A level within about 1 eV of an edge of amorphous In₃GaZn₂O₈ may be that of a carrier which the glass traps by itself, beside the defect.", "In charge +5 it lies 5.1 Å into the amorphous In₃GaZn₂O₈ from interface 1, amorphous In₃GaZn₂O₈ under amorphous HfO₂.", "In charge +4 it lies 5.0 Å into the amorphous In₃GaZn₂O₈ from interface 1, amorphous In₃GaZn₂O₈ under amorphous HfO₂.", "At a level outside the gap of amorphous In₃GaZn₂O₈, one of the two charges would in time give its carrier to those bands. It stays at the defect here, since this thin cell's gap is wider or its own atoms hold it."], "conventions": "Edges, levels and orbitals count from each functional's own valence edge of amorphous In₃GaZn₂O₈, where that layer comes nearest to the defect. A formation energy has the Fermi level there, and exchanges atoms with N₂ molecules and O₂ molecules. Atoms keep their numbers in the clean stack. The near atoms' places count from the defect's centre, with z across the layers. Each is at its periodic image nearest that, so a bond may cross the cell's edge. An IAO charge is an atom's charge in our DFT code's intrinsic atomic orbitals. A distortion includes any shift of whole layers against each other, which so small a cell can exaggerate.", "the_site_in_the_clean_stack_in_HSE06": {"atoms": [{"atom": "O65", "bonds_angstrom": ["Ga 1.824", "In 2.207", "In 2.212", "Zn 2.270"], "bond_angles_degrees": [90.8, 91.1, 93.5, 119.5, 121.0, 140.7], "iao_charge": -0.89}]}, "band_edges_eV": {"HSE06": {"amorphous In₃GaZn₂O₈": {"valence": 0.0, "conduction": 2.26}, "amorphous HfO₂": {"valence": -0.16, "conduction": 5.4}}, "HISS": {"amorphous In₃GaZn₂O₈": {"valence": 0.0, "conduction": 3.19}, "amorphous HfO₂": {"valence": -0.19, "conduction": 6.16}}, "TASK": {"amorphous In₃GaZn₂O₈": {"valence": 0.0, "conduction": 2.07}, "amorphous HfO₂": {"valence": -0.33, "conduction": 4.99}}, "r²SCAN": {"amorphous In₃GaZn₂O₈": {"valence": 0.0, "conduction": 1.18}, "amorphous HfO₂": {"valence": -0.26, "conduction": 4.19}}}, "lowest held charges as the Fermi level rises through the gap of amorphous In₃GaZn₂O₈": {"HSE06": ["+5", "+4", "+2", "−1"], "HISS": ["+5", "+4", "+2", "−1"], "TASK": ["+5", "+3", "+2", "0", "−1"], "r²SCAN": ["+5", "+4", "+2", "0", "−1"]}, "charge_transition_levels": [{"charges": "+5/+4", "eV": {"HSE06": 1.07, "HISS": 1.3, "TASK": 0.29, "r²SCAN": 0.27}, "against amorphous In₃GaZn₂O₈": {"in the gap": ["HSE06", "HISS", "TASK", "r²SCAN"]}, "in_HSE06": {"both_charges_can_be_the_lowest": true, "mass_weighted_distortion_angstrom_root_u": 5.0, "note": "The two charges differ in their bonds, so the distortion and any relaxation energy include that rebonding, which may have a barrier.", "from the edges of amorphous In₃GaZn₂O₈, eV": {"over_valence": 1.07, "under_conduction": 1.19}, "from the edges of amorphous HfO₂, eV": {"under_conduction": 4.32}, "at the fixed atoms of charge +5": {"vertical_level_eV": 2.52, "relaxation_energy_eV": 1.45}, "eV in a cell of twice the area": 0.98}}, {"charges": "+4/+3", "eV": {"HSE06": 1.54, "HISS": 1.91, "TASK": 0.07, "r²SCAN": 0.48}, "against amorphous In₃GaZn₂O₈": {"in the gap": ["HSE06", "HISS", "TASK", "r²SCAN"]}, "in_HSE06": {"both_charges_can_be_the_lowest": false, "mass_weighted_distortion_angstrom_root_u": 18.2, "note": "The two charges differ in their bonds, so the distortion and any relaxation energy include that rebonding, which may have a barrier.", "from the edges of amorphous In₃GaZn₂O₈, eV": {"over_valence": 1.54, "under_conduction": 0.72}, "from the edges of amorphous HfO₂, eV": {"over_valence": 1.7, "under_conduction": 3.86}, "eV in a cell of twice the area": 1.39}}, {"charges": "+4/+2", "eV": {"HSE06": 1.34, "HISS": 1.74, "TASK": 0.32, "r²SCAN": 0.41}, "against amorphous In₃GaZn₂O₈": {"in the gap": ["HSE06", "HISS", "TASK", "r²SCAN"]}, "in_HSE06": {"both_charges_can_be_the_lowest": true, "mass_weighted_distortion_angstrom_root_u": 19.5, "note": "The two charges differ in their bonds, so the distortion and any relaxation energy include that rebonding, which may have a barrier.", "from the edges of amorphous In₃GaZn₂O₈, eV": {"over_valence": 1.34, "under_conduction": 0.92}, "from the edges of amorphous HfO₂, eV": {"over_valence": 1.5, "under_conduction": 4.05}, "eV in a cell of twice the area": 1.28}}, {"charges": "+3/+2", "eV": {"HSE06": 1.15, "HISS": 1.57, "TASK": 0.58, "r²SCAN": 0.34}, "against amorphous In₃GaZn₂O₈": {"in the gap": ["HSE06", "HISS", "TASK", "r²SCAN"]}, "in_HSE06": {"both_charges_can_be_the_lowest": false, "mass_weighted_distortion_angstrom_root_u": 4.8, "note": "The two charges differ in their bonds, so the distortion and any relaxation energy include that rebonding, which may have a barrier.", "from the edges of amorphous In₃GaZn₂O₈, eV": {"over_valence": 1.15, "under_conduction": 1.12}, "from the edges of amorphous HfO₂, eV": {"over_valence": 1.3, "under_conduction": 4.25}, "at the fixed atoms of charge +3": {"vertical_level_eV": 2.62, "relaxation_energy_eV": 1.47}, "at the fixed atoms of charge +2": {"vertical_level_eV": -0.04, "relaxation_energy_eV": 1.19}, "eV in a cell of twice the area": 1.17}}, {"charges": "+2/+1", "eV": {"HSE06": 2.42, "HISS": 3.04, "TASK": 1.44, "r²SCAN": 1.44}, "against amorphous In₃GaZn₂O₈": {"over the conduction edge": ["HSE06", "r²SCAN"], "in the gap": ["HISS", "TASK"]}, "in_HSE06": {"both_charges_can_be_the_lowest": false, "mass_weighted_distortion_angstrom_root_u": 8.7, "note": "The two charges differ in their bonds, so the distortion and any relaxation energy include that rebonding, which may have a barrier.", "from the edges of amorphous In₃GaZn₂O₈, eV": {"over_valence": 2.42}, "from the edges of amorphous HfO₂, eV": {"over_valence": 2.58, "under_conduction": 2.98}, "at the fixed atoms of charge +1": {"vertical_level_eV": 0.49, "relaxation_energy_eV": 1.93}, "eV in a cell of twice the area": 2.37}}, {"charges": "+2/0", "eV": {"HSE06": 1.94, "HISS": 2.48, "TASK": 0.74, "r²SCAN": 0.89}, "against amorphous In₃GaZn₂O₈": {"in the gap": ["HSE06", "HISS", "TASK", "r²SCAN"]}}, {"charges": "+2/−1", "eV": {"HSE06": 1.87, "HISS": 2.45, "TASK": 0.76, "r²SCAN": 0.9}, "against amorphous In₃GaZn₂O₈": {"in the gap": ["HSE06", "HISS", "TASK", "r²SCAN"]}, "in_HSE06": {"both_charges_can_be_the_lowest": true, "mass_weighted_distortion_angstrom_root_u": 17.7, "note": "The two charges differ in their bonds, so the distortion and any relaxation energy include that rebonding, which may have a barrier.", "from the edges of amorphous In₃GaZn₂O₈, eV": {"over_valence": 1.87, "under_conduction": 0.39}, "from the edges of amorphous HfO₂, eV": {"over_valence": 2.03, "under_conduction": 3.53}, "eV in a cell of twice the area": 1.86}}, {"charges": "+1/0", "eV": {"HSE06": 1.46, "HISS": 1.91, "TASK": 0.04, "r²SCAN": 0.35}, "against amorphous In₃GaZn₂O₈": {"in the gap": ["HSE06", "HISS", "TASK", "r²SCAN"]}, "in_HSE06": {"both_charges_can_be_the_lowest": false, "mass_weighted_distortion_angstrom_root_u": 12.0, "note": "The two charges differ in their bonds, so the distortion and any relaxation energy include that rebonding, which may have a barrier.", "from the edges of amorphous In₃GaZn₂O₈, eV": {"over_valence": 1.46, "under_conduction": 0.8}, "from the edges of amorphous HfO₂, eV": {"over_valence": 1.62, "under_conduction": 3.93}, "at the fixed atoms of charge 0": {"vertical_level_eV": -0.07, "relaxation_energy_eV": 1.53}, "eV in a cell of twice the area": 1.46}}, {"charges": "0/−1", "eV": {"HSE06": 1.73, "HISS": 2.39, "TASK": 0.81, "r²SCAN": 0.92}, "against amorphous In₃GaZn₂O₈": {"in the gap": ["HSE06", "HISS", "TASK", "r²SCAN"]}, "in_HSE06": {"both_charges_can_be_the_lowest": false, "mass_weighted_distortion_angstrom_root_u": 9.1, "note": "The two charges differ in their bonds, so the distortion and any relaxation energy include that rebonding, which may have a barrier.", "from the edges of amorphous In₃GaZn₂O₈, eV": {"over_valence": 1.73, "under_conduction": 0.53}, "from the edges of amorphous HfO₂, eV": {"over_valence": 1.89, "under_conduction": 3.67}, "at the fixed atoms of charge 0": {"vertical_level_eV": 2.98, "relaxation_energy_eV": 1.25}, "at the fixed atoms of charge −1": {"vertical_level_eV": 0.57, "relaxation_energy_eV": 1.16}, "eV in a cell of twice the area": 1.75}}], "U = E(q+1) + E(q−1) − 2E(q), in eV, by q": {"+4": {"HSE06": 0.47, "HISS": 0.61, "TASK": -0.22, "r²SCAN": 0.21}, "+3": {"HSE06": -0.4, "HISS": -0.33, "TASK": 0.51, "r²SCAN": -0.14}, "+2": {"HSE06": 1.27, "HISS": 1.47, "TASK": 0.86, "r²SCAN": 1.1}, "+1": {"HSE06": -0.95, "HISS": -1.13, "TASK": -1.4, "r²SCAN": -1.09}, "0": {"HSE06": 0.27, "HISS": 0.48, "TASK": 0.77, "r²SCAN": 0.57}}, "charge_states": [{"charge": "+5", "formation_energy_eV": {"HSE06": -2.73, "HISS": -4.72, "r²SCAN": 1.97}, "in_HSE06": {"net_spin_moment_mu_B": 0, "atoms": [{"atom": "N261", "bonds_angstrom": {"O132": 1.21, "O121": 1.282, "Zn48": 2.18}, "bond_angles_degrees": [111.0, 112.1, 136.7], "iao_charge": 0.3}, {"atom": "Ga19", "bonds_angstrom": {"O251": 1.852, "O104": 1.902, "O250": 1.979, "O76": 2.011, "O209": 2.113}, "iao_charge": 1.05, "iao_charge_in_the_clean_stack": 1.0}, {"atom": "O121", "bonds_angstrom": {"N261": 1.282, "Ga17": 1.975, "In9": 2.253}, "bond_angles_degrees": [95.5, 126.8, 137.4], "iao_charge": -0.36, "iao_charge_in_the_clean_stack": -0.94}, {"atom": "In28", "bonds_angstrom": {"O80": 2.073, "O104": 2.075, "O63": 2.102, "O78": 2.131, "O90": 2.404}, "iao_charge": 1.21, "iao_charge_in_the_clean_stack": 1.16}, {"atom": "O132", "bonds_angstrom": {"N261": 1.21, "In9": 2.269}, "bond_angles_degrees": [96.9], "iao_charge": -0.28, "iao_charge_in_the_clean_stack": -1.07}, {"atom": "In29", "bonds_angstrom": {"O185": 2.014, "O197": 2.081, "O251": 2.118, "O211": 2.131, "O209": 2.164}, "iao_charge": 1.25, "iao_charge_in_the_clean_stack": 1.22}, {"atom": "In34", "bonds_angstrom": {"O188": 2.018, "O196": 2.112, "O114": 2.146, "O95": 2.179, "O115": 2.191}, "iao_charge": 1.18, "iao_charge_in_the_clean_stack": 1.19}, {"atom": "O209", "bonds_angstrom": {"Zn59": 1.864, "Ga19": 2.113, "In29": 2.164, "In33": 2.208}, "bond_angles_degrees": [96.1, 97.7, 101.9, 113.0, 120.8, 123.1], "iao_charge": -0.94, "iao_charge_in_the_clean_stack": -0.98}], "new_bonds_angstrom": {"Ga17–O121": 1.97, "Ga19–O209": 2.11, "In24–O231": 2.19, "In25–O69": 2.34, "In29–O209": 2.16, "In36–O222": 2.24, "Zn48–O101": 2.1, "Zn48–N261": 2.18, "Zn49–O99": 2.13, "Zn58–O63": 2.07, "Zn59–O188": 2.03, "O121–N261": 1.28, "O132–N261": 1.21}, "broken_bonds_angstrom": {"Ga19–O121": 4.07, "In28–O132": 2.94, "In29–O121": 4.39, "In34–O209": 3.77, "Zn47–O188": 2.91, "Zn48–O132": 2.85, "Zn58–O132": 2.55, "Zn59–O121": 3.3, "Hf152–O231": 3.17}, "largest_move_of_a_host_atom_angstrom": {"within 5 Å": 2.28, "beyond": 0.82}, "localised_orbitals": [{"eV": 2.14, "spin": "both", "filling": 0.0, "share_on_the_near_atoms": 0.92, "largest_shares": {"N261": 0.44, "O132": 0.23, "O121": 0.14}}], "included_correction_for_periodic_images_eV": 1.21, "near_atoms_angstrom": {"O121": [0.51, -0.14, 0.53], "N261": [0.01, 0.74, 1.31], "Ga17": [1.69, 0.17, -1.02], "O132": [-0.41, 0.26, 2.34], "In9": [-0.25, -1.91, 1.7], "O245": [0.72, 1.08, -2.22], "In25": [-1.26, 1.47, -1.9], "O83": [-2.16, -1.47, 0.93], "O66": [-1.77, 2.14, 0.02], "O122": [2.03, -1.56, -1.41], "O118": [-0.83, -1.92, -2.07], "Zn48": [-0.38, 2.89, 1.23], "Ga16": [0.62, -2.83, -1.41], "O236": [2.9, 1.34, -0.38], "Zn56": [-2.49, -1.94, -1.06], "O260": [0.19, -3.34, 0.32], "O80": [1.47, 2.31, 2.25], "Zn59": [3.1, 1.61, 1.58], "O250": [1.18, -1.78, 3.25], "O90": [-0.89, 2.96, 3.19], "O209": [3.99, 0.17, 2.33], "In28": [1.02, 1.97, 4.25], "O185": [4.69, -0.81, -0.67], "Ga19": [2.84, -0.85, 3.79], "O197": [-4.5, -1.05, 1.9], "In29": [4.61, -1.57, 1.19], "O115": [-4.74, 1.96, 0.48], "O188": [3.64, 3.52, 1.15], "O251": [3.79, -2.25, 3.02], "O104": [2.75, 0.88, 4.58], "O63": [-0.24, 0.75, 5.4], "O196": [-3.42, 4.11, 1.91], "O78": [1.46, 4.06, 4.28], "In33": [-5.09, 0.45, 3.39], "O211": [5.0, -3.63, 0.86], "O76": [2.54, -1.3, 5.72], "In34": [-5.45, 3.55, 1.8], "O114": [-5.16, 2.53, 3.67], "O95": [-5.49, 5.12, 3.32]}}, "change of HSE06's formation energy in a cell of twice the area, eV": 0.28, "higher_forms_without_the_electronic_search": {"HSE06": [{"eV_higher": 0.19, "net_spin_moment_mu_B": 0, "new_bonds_angstrom": {"Ga17–N261": 2.01, "In24–O231": 2.21, "In25–O69": 2.35, "In29–O209": 2.1, "In36–O222": 2.25, "Zn49–O99": 2.16, "Zn58–O63": 2.06, "Zn59–O188": 2.0, "O121–N261": 1.22, "O132–N261": 1.24}, "broken_bonds_angstrom": {"Ga19–O121": 2.81, "In28–O132": 3.82, "In29–O121": 2.83, "In34–O209": 3.32, "Zn47–O188": 2.92, "Zn48–O132": 2.4, "Zn58–O132": 3.82, "Zn59–O121": 2.83, "Hf152–O231": 3.12}}], "r²SCAN": [{"eV_higher": 0.18, "net_spin_moment_mu_B": 0, "new_bonds_angstrom": {"In9–O218": 2.1, "Ga17–N261": 2.01, "In24–O231": 2.23, "In25–O69": 2.35, "In29–O209": 2.1, "In36–O222": 2.25, "Zn49–O99": 2.18, "Zn58–O63": 2.04, "Zn59–O188": 2.0, "O121–N261": 1.23, "O132–N261": 1.25}, "broken_bonds_angstrom": {"Ga19–O121": 2.82, "In28–O132": 3.88, "In29–O121": 2.83, "In34–O209": 3.39, "Zn47–O188": 2.91, "Zn48–O132": 2.38, "Zn58–O132": 3.85, "Zn59–O121": 2.85, "Hf152–O231": 3.11}}]}}, {"charge": "+4", "formation_energy_eV": {"HSE06": -1.65, "HISS": -3.42, "r²SCAN": 2.24}, "in_HSE06": {"net_spin_moment_mu_B": 1, "atoms": [{"atom": "N261", "bonds_angstrom": {"O132": 1.304, "O121": 1.372, "Zn48": 2.049}, "bond_angles_degrees": [107.9, 118.9, 124.6], "iao_charge": 0.03}, {"atom": "In4", "bonds_angstrom": {"O235": 2.066, "O66": 2.091, "O220": 2.108, "O119": 2.176, "O196": 2.209}, "iao_charge": 1.22, "iao_charge_in_the_clean_stack": 1.24}, {"atom": "O115", "bonds_angstrom": {"In14": 2.048, "In34": 2.177, "In30": 2.203}, "bond_angles_degrees": [107.5, 118.8, 131.0], "iao_charge": -0.82, "iao_charge_in_the_clean_stack": -0.81}, {"atom": "Ga19", "bonds_angstrom": {"O251": 1.849, "O104": 1.899, "O250": 1.933, "O76": 2.022, "O209": 2.143}, "iao_charge": 1.06, "iao_charge_in_the_clean_stack": 1.0}, {"atom": "O121", "bonds_angstrom": {"N261": 1.372, "Ga17": 1.906, "In9": 2.16}, "bond_angles_degrees": [90.8, 133.7, 135.5], "iao_charge": -0.47, "iao_charge_in_the_clean_stack": -0.94}, {"atom": "In28", "bonds_angstrom": {"O80": 2.07, "O104": 2.088, "O63": 2.103, "O78": 2.171, "O90": 2.348}, "iao_charge": 1.2, "iao_charge_in_the_clean_stack": 1.16}, {"atom": "O132", "bonds_angstrom": {"N261": 1.304, "Zn58": 2.207, "In9": 2.216}, "bond_angles_degrees": [90.2, 111.0, 128.8], "iao_charge": -0.49, "iao_charge_in_the_clean_stack": -1.07}, {"atom": "In29", "bonds_angstrom": {"O185": 2.017, "O197": 2.072, "O251": 2.125, "O211": 2.126, "O209": 2.156}, "iao_charge": 1.25, "iao_charge_in_the_clean_stack": 1.22}], "new_bonds_angstrom": {"Ga17–O121": 1.91, "Ga19–O209": 2.14, "In24–O231": 2.2, "In25–O69": 2.35, "In29–O209": 2.16, "In36–O222": 2.24, "Zn48–O101": 2.21, "Zn48–N261": 2.05, "Zn49–O99": 2.13, "Zn58–O63": 2.14, "Zn59–O188": 2.05, "O121–N261": 1.37, "O132–N261": 1.3}, "broken_bonds_angstrom": {"In4–O115": 2.62, "Ga19–O121": 4.05, "In28–O132": 2.64, "In29–O121": 4.47, "In34–O209": 3.75, "Zn47–O188": 2.89, "Zn48–O132": 2.91, "Zn59–O121": 3.28, "Hf152–O231": 3.17}, "largest_move_of_a_host_atom_angstrom": {"within 5 Å": 2.3, "beyond": 0.82}, "hirshfeld_spins": {"N261": 0.56, "O132": 0.19, "O121": 0.12}, "hyperfine_couplings_MHz": [{"atom": "N261", "isotope": "N-14", "isotropic": 44.5, "principal_values": [3.6, 5.3, 124.6]}, {"atom": "In9", "isotope": "In-115", "isotropic": 113.8, "principal_values": [111.3, 111.7, 118.4]}, {"atom": "O132", "isotope": "O-17", "isotropic": -17.8, "principal_values": [-83.5, 13.9, 16.2]}, {"atom": "O121", "isotope": "O-17", "isotropic": -14.8, "principal_values": [-53.7, 3.8, 5.5]}], "localised_orbitals": [{"eV": 0.01, "spin": "up", "filling": 1.0, "share_on_the_near_atoms": 0.94, "largest_shares": {"N261": 0.42, "O132": 0.22, "O121": 0.14}}, {"eV": 3.43, "spin": "down", "filling": 0.0, "share_on_the_near_atoms": 0.89, "largest_shares": {"N261": 0.47, "O132": 0.15, "O121": 0.1}}], "included_correction_for_periodic_images_eV": 0.73, "near_atoms_angstrom": {"O121": [0.44, -0.12, 0.62], "N261": [-0.29, 0.7, 1.44], "Ga17": [1.58, 0.19, -0.88], "O245": [0.7, 1.07, -2.19], "In9": [-0.19, -1.86, 1.74], "O132": [-0.3, 0.17, 2.63], "In25": [-1.27, 1.5, -1.91], "O83": [-2.15, -1.48, 0.94], "O122": [2.0, -1.52, -1.37], "O66": [-1.8, 2.25, -0.05], "O118": [-0.84, -1.96, -2.06], "Zn48": [-0.38, 2.74, 1.26], "Ga16": [0.62, -2.81, -1.37], "O236": [2.89, 1.34, -0.4], "In30": [-3.12, 0.49, 0.72], "Zn56": [-2.48, -1.95, -1.01], "O260": [0.23, -3.32, 0.37], "O80": [1.45, 2.34, 2.2], "O250": [1.27, -1.88, 3.28], "O90": [-0.92, 2.91, 3.23], "Zn58": [-1.86, 0.27, 4.18], "O209": [3.99, 0.17, 2.32], "In28": [0.98, 1.9, 4.17], "Ga19": [2.84, -0.88, 3.79], "O185": [4.71, -0.81, -0.66], "In4": [-3.11, 3.87, -0.26], "O197": [-4.48, -1.04, 1.89], "In29": [4.63, -1.56, 1.21], "O115": [-4.74, 1.96, 0.48], "In14": [4.99, 1.23, -0.97], "O104": [2.75, 0.85, 4.56], "O251": [3.93, -2.21, 3.1], "O63": [-0.21, 0.74, 5.46], "O235": [-1.65, 5.33, -0.41], "O220": [-3.95, 3.43, -2.15], "O196": [-3.42, 4.13, 1.91], "O78": [1.45, 4.01, 4.28], "O211": [4.98, -3.63, 0.86], "O76": [2.57, -1.31, 5.75], "In34": [-5.45, 3.54, 1.79], "O119": [-4.95, 5.04, -0.25]}}, "change of HSE06's formation energy in a cell of twice the area, eV": 0.19}, {"charge": "+3", "formation_energy_eV": {"HSE06": -0.11, "HISS": -1.52, "r²SCAN": 2.72}, "in_HSE06": {"net_spin_moment_mu_B": 2, "atoms": [{"atom": "N261", "bonds_angstrom": {"O121": 1.231, "Ga17": 1.974, "In9": 2.289}, "bond_angles_degrees": [94.7, 108.9, 146.2], "iao_charge": -0.15}, {"atom": "O121", "bonds_angstrom": {"N261": 1.231}, "iao_charge": -0.22, "iao_charge_in_the_clean_stack": -0.94}, {"atom": "Ga19", "bonds_angstrom": {"O251": 1.828, "O104": 1.85, "O250": 1.863, "O76": 1.913}, "bond_angles_degrees": [84.7, 97.8, 100.3, 116.6, 125.2, 127.7], "iao_charge": 1.04, "iao_charge_in_the_clean_stack": 1.0}, {"atom": "In29", "bonds_angstrom": {"O185": 2.025, "O197": 2.079, "O251": 2.118, "O209": 2.158, "O211": 2.192}, "iao_charge": 1.24, "iao_charge_in_the_clean_stack": 1.22}, {"atom": "In34", "bonds_angstrom": {"O188": 2.03, "O196": 2.135, "O114": 2.153, "O115": 2.209, "O95": 2.231}, "iao_charge": 1.2, "iao_charge_in_the_clean_stack": 1.19}, {"atom": "O209", "bonds_angstrom": {"Zn59": 1.862, "In33": 2.073, "In29": 2.158}, "bond_angles_degrees": [98.0, 118.8, 136.8], "iao_charge": -0.99, "iao_charge_in_the_clean_stack": -0.98}, {"atom": "Zn47", "bonds_angstrom": {"O68": 1.848, "O105": 1.929, "O211": 1.977}, "bond_angles_degrees": [90.8, 119.9, 146.9], "iao_charge": 1.51, "iao_charge_in_the_clean_stack": 1.52}, {"atom": "O188", "bonds_angstrom": {"In34": 2.03, "Zn59": 2.058, "Zn45": 2.172, "In3": 2.213}, "bond_angles_degrees": [89.1, 90.0, 92.2, 98.0, 130.1, 138.5], "iao_charge": -1.05, "iao_charge_in_the_clean_stack": -1.05}], "new_bonds_angstrom": {"In9–N261": 2.29, "Ga17–N261": 1.97, "In25–O69": 2.39, "In29–O209": 2.16, "In36–O222": 2.38, "Zn49–O99": 2.18, "Zn59–O188": 2.06, "O121–N261": 1.23}, "broken_bonds_angstrom": {"Ga19–O121": 2.68, "In29–O121": 2.63, "In34–O209": 2.98, "Zn47–O188": 2.79, "Zn59–O121": 2.42}, "largest_move_of_a_host_atom_angstrom": {"within 5 Å": 0.62, "beyond": 0.48}, "hirshfeld_spins": {"N261": 0.94, "O121": 0.67}, "hyperfine_couplings_MHz": [{"atom": "Ga17", "isotope": "Ga-69", "isotropic": 61.3, "principal_values": [44.8, 47.0, 92.2]}, {"atom": "O121", "isotope": "O-17", "isotropic": -31.3, "principal_values": [-75.0, -51.6, 32.7]}, {"atom": "N261", "isotope": "N-14", "isotropic": 23.3, "principal_values": [-7.3, 30.5, 46.8]}, {"atom": "In9", "isotope": "In-115", "isotropic": -26.2, "principal_values": [-34.7, -33.7, -10.2]}], "localised_orbitals": [{"eV": -0.52, "spin": "up", "filling": 1.0, "share_on_the_near_atoms": 0.67, "largest_shares": {"N261": 0.33, "O121": 0.22, "O242": 0.07}}, {"eV": 2.13, "spin": "down", "filling": 0.0, "share_on_the_near_atoms": 0.93, "largest_shares": {"N261": 0.35, "O121": 0.32, "Ga17": 0.07}}, {"eV": 3.37, "spin": "down", "filling": 0.0, "share_on_the_near_atoms": 0.77, "largest_shares": {"N261": 0.41, "O121": 0.22}}], "included_correction_for_periodic_images_eV": 0.39, "near_atoms_angstrom": {"N261": [1.11, -0.32, 0.68], "Ga17": [1.74, 0.19, -1.12], "In9": [-0.35, -1.59, 1.89], "O121": [2.08, -0.58, 1.38], "O245": [0.65, 1.03, -2.26], "Zn48": [-0.63, 1.88, 1.69], "O66": [-1.7, 2.05, 0.1], "In25": [-1.29, 1.49, -1.86], "O83": [-2.21, -1.41, 0.92], "O132": [-0.44, 0.25, 2.84], "O118": [-0.83, -1.94, -2.08], "O122": [2.08, -1.53, -1.61], "Ga16": [0.65, -2.75, -1.32], "O260": [0.16, -3.09, 0.45], "Zn56": [-2.43, -1.92, -0.99], "O80": [1.29, 2.26, 2.04], "O236": [2.94, 1.42, -0.58], "Zn59": [3.0, 1.65, 1.46], "O250": [0.97, -2.0, 3.58], "Zn45": [2.9, 3.5, -0.97], "Ga19": [2.54, -1.09, 3.97], "O185": [4.77, -0.8, -0.75], "O209": [4.5, 0.63, 1.84], "In3": [1.61, 4.3, 1.74], "In29": [4.56, -1.42, 1.17], "O197": [-4.52, -1.12, 1.92], "O115": [-4.6, 2.13, 0.31], "O188": [3.6, 3.59, 1.09], "O104": [2.74, 0.7, 4.39], "O251": [3.74, -2.08, 3.0], "O196": [-3.49, 4.11, 1.97], "O105": [2.64, -4.79, 1.94], "Zn47": [3.47, -4.77, 0.2], "O211": [4.89, -3.57, 0.86], "In33": [-5.14, 0.46, 3.4], "O76": [2.54, -1.35, 5.86], "O68": [3.67, 5.39, -1.44], "In34": [5.48, 3.44, 1.84], "O114": [-5.21, 2.57, 3.78], "O95": [5.39, 5.15, 3.27]}}, "change of HSE06's formation energy in a cell of twice the area, eV": 0.03, "higher_forms_without_the_electronic_search": {"HSE06": [{"eV_higher": 0.14, "net_spin_moment_mu_B": 2, "new_bonds_angstrom": {"Ga17–O121": 1.95, "In25–O69": 2.39, "In29–O209": 2.16, "In36–O222": 2.38, "Zn49–O99": 2.18, "Zn59–O188": 2.07, "Zn59–N261": 2.35, "O121–N261": 1.27}, "broken_bonds_angstrom": {"Ga19–O121": 3.81, "In29–O121": 3.78, "In34–O209": 2.95, "Zn47–O188": 2.83, "Zn59–O121": 2.87}}], "r²SCAN": [{"eV_higher": 0.14, "net_spin_moment_mu_B": 2, "new_bonds_angstrom": {"In9–O218": 2.16, "Ga17–O121": 1.96, "In25–O69": 2.37, "In29–O209": 2.17, "Zn59–O188": 2.08, "Zn59–N261": 2.27, "O121–N261": 1.29}, "broken_bonds_angstrom": {"Ga19–O121": 3.86, "In29–O121": 3.82, "In34–O209": 2.93, "Zn47–O188": 2.82, "Zn59–O121": 2.86}}, {"eV_higher": 0.3, "net_spin_moment_mu_B": 0, "new_bonds_angstrom": {"In9–O218": 2.16, "In9–N261": 2.2, "Ga17–N261": 1.98, "In25–O69": 2.37, "In29–O209": 2.19, "Zn59–O188": 2.05, "O121–N261": 1.24}, "broken_bonds_angstrom": {"In9–O121": 2.79, "Ga19–O121": 2.58, "In29–O121": 2.63, "In34–O209": 2.88, "Zn47–O188": 2.81}}, {"eV_higher": 0.37, "net_spin_moment_mu_B": 0, "new_bonds_angstrom": {"Ga17–O121": 1.83, "Ga17–O185": 2.08, "Ga17–N261": 2.12, "In25–O69": 2.42, "In25–N261": 2.21, "In29–O209": 2.23, "Zn50–O125": 2.14, "Zn54–O96": 2.21, "O245–N261": 1.23}, "broken_bonds_angstrom": {"Ga17–O245": 2.78, "Ga19–O121": 2.97, "In25–O245": 2.76, "In29–O121": 2.71, "In34–O209": 2.81}}, {"eV_higher": 0.54, "net_spin_moment_mu_B": 0, "new_bonds_angstrom": {"In9–O218": 2.16, "Ga17–N261": 1.95, "In24–O231": 2.27, "In25–O69": 2.38, "In29–O209": 2.16, "In36–O222": 2.27, "Zn49–O99": 2.15, "Zn58–O63": 2.06, "Zn59–O188": 2.14, "Zn59–N261": 2.1, "O121–N261": 1.42, "O132–N261": 1.45}, "broken_bonds_angstrom": {"In28–O132": 3.18, "In34–O209": 2.95, "Zn47–O188": 2.86, "Zn58–O132": 3.28, "Zn59–O121": 2.83, "Hf152–O231": 3.04}}, {"eV_higher": 2.44, "net_spin_moment_mu_B": 0, "new_bonds_angstrom": {"In9–N261": 2.3, "Ga17–N261": 1.97, "In25–O69": 2.24, "O66–N261": 1.27}, "broken_bonds_angstrom": {"In4–O66": 4.08, "In30–O66": 3.14}}]}}, {"charge": "+2", "formation_energy_eV": {"HSE06": 1.03, "HISS": 0.06, "r²SCAN": 3.06}, "in_HSE06": {"net_spin_moment_mu_B": 1, "atoms": [{"atom": "N261", "bonds_angstrom": {"O121": 1.329, "Ga17": 1.903, "In9": 2.126}, "bond_angles_degrees": [108.2, 109.0, 141.2], "iao_charge": -0.3}, {"atom": "In9", "bonds_angstrom": {"O83": 2.112, "N261": 2.126, "O132": 2.129, "O218": 2.181, "O260": 2.204, "O250": 2.205}, "iao_charge": 1.13, "iao_charge_in_the_clean_stack": 1.18}, {"atom": "O121", "bonds_angstrom": {"N261": 1.329, "Zn59": 2.165, "In29": 2.403}, "bond_angles_degrees": [93.2, 103.0, 130.2], "iao_charge": -0.46, "iao_charge_in_the_clean_stack": -0.94}, {"atom": "Ga19", "bonds_angstrom": {"O251": 1.838, "O250": 1.854, "O104": 1.864, "O76": 1.99}, "bond_angles_degrees": [81.3, 93.6, 104.7, 108.4, 123.1, 131.1], "iao_charge": 1.04, "iao_charge_in_the_clean_stack": 1.0}, {"atom": "In34", "bonds_angstrom": {"O188": 2.036, "O114": 2.143, "O196": 2.156, "O115": 2.221, "O95": 2.31}, "iao_charge": 1.19, "iao_charge_in_the_clean_stack": 1.19}, {"atom": "O209", "bonds_angstrom": {"Zn59": 1.897, "In33": 2.069, "In29": 2.267}, "bond_angles_degrees": [94.4, 105.6, 140.7], "iao_charge": -0.99, "iao_charge_in_the_clean_stack": -0.98}, {"atom": "Zn47", "bonds_angstrom": {"O68": 1.849, "O105": 1.934, "O211": 1.976}, "bond_angles_degrees": [90.5, 121.6, 146.8], "iao_charge": 1.51, "iao_charge_in_the_clean_stack": 1.52}, {"atom": "O188", "bonds_angstrom": {"In34": 2.036, "Zn59": 2.143, "Zn45": 2.154, "In3": 2.201}, "bond_angles_degrees": [88.6, 90.3, 90.7, 93.2, 131.3, 138.3], "iao_charge": -1.05, "iao_charge_in_the_clean_stack": -1.05}], "new_bonds_angstrom": {"In9–N261": 2.13, "Ga17–N261": 1.9, "In25–O69": 2.41, "In29–O209": 2.27, "Zn49–O99": 2.17, "Zn59–O188": 2.14, "O121–N261": 1.33}, "broken_bonds_angstrom": {"In9–O121": 2.84, "Ga19–O121": 2.32, "In34–O209": 2.58, "Zn47–O188": 2.75}, "largest_move_of_a_host_atom_angstrom": {"within 5 Å": 0.58, "beyond": 0.48}, "hirshfeld_spins": {"N261": 0.6, "O121": 0.25}, "hyperfine_couplings_MHz": [{"atom": "In9", "isotope": "In-115", "isotropic": -153.5, "principal_values": [-160.6, -151.4, -148.6]}, {"atom": "O121", "isotope": "O-17", "isotropic": -27.4, "principal_values": [-116.7, 15.6, 19.0]}, {"atom": "Ga17", "isotope": "Ga-69", "isotropic": -110.5, "principal_values": [-115.8, -111.4, -104.3]}, {"atom": "N261", "isotope": "N-14", "isotropic": 34.6, "principal_values": [-2.9, -0.6, 107.2]}], "localised_orbitals": [{"eV": 0.02, "spin": "up", "filling": 1.0, "share_on_the_near_atoms": 0.85, "largest_shares": {"N261": 0.35, "O121": 0.24, "O132": 0.09, "O122": 0.05}}, {"eV": 0.11, "spin": "up", "filling": 1.0, "share_on_the_near_atoms": 0.82, "largest_shares": {"N261": 0.33, "O121": 0.28, "O260": 0.07, "O209": 0.05}}, {"eV": 0.3, "spin": "down", "filling": 1.0, "share_on_the_near_atoms": 0.84, "largest_shares": {"N261": 0.29, "O121": 0.25, "O132": 0.07, "O260": 0.05}}, {"eV": 3.49, "spin": "down", "filling": 0.0, "share_on_the_near_atoms": 0.76, "largest_shares": {"N261": 0.42, "O121": 0.17}}], "included_correction_for_periodic_images_eV": 0.16, "near_atoms_angstrom": {"N261": [1.22, -0.49, 0.82], "Ga17": [1.7, 0.11, -0.92], "In9": [-0.31, -1.56, 1.84], "O245": [0.66, 0.93, -2.15], "Zn48": [-0.64, 1.86, 1.7], "O66": [-1.71, 2.03, 0.11], "In25": [-1.28, 1.46, -1.84], "O83": [-2.21, -1.39, 0.94], "O121": [2.3, -0.47, 1.6], "O132": [-0.44, 0.28, 2.91], "O118": [-0.84, -1.97, -2.09], "O122": [2.08, -1.57, -1.62], "Ga16": [0.65, -2.79, -1.34], "O260": [0.12, -3.16, 0.4], "Zn56": [-2.41, -1.92, -0.97], "O80": [1.27, 2.27, 2.04], "O236": [2.95, 1.4, -0.58], "Zn59": [2.96, 1.59, 1.46], "O250": [0.94, -2.02, 3.6], "O218": [-1.42, -3.1, 2.91], "Zn45": [2.9, 3.47, -0.95], "Ga19": [2.49, -1.03, 3.84], "In29": [4.51, -1.34, 1.21], "In3": [1.62, 4.3, 1.73], "O115": [-4.57, 2.15, 0.25], "O209": [4.65, 0.83, 1.85], "O188": [3.6, 3.6, 1.08], "O104": [2.75, 0.74, 4.38], "O251": [3.82, -2.05, 3.08], "O196": [-3.55, 4.08, 1.97], "O105": [2.63, -4.78, 1.93], "Zn47": [3.5, -4.79, 0.2], "O211": [4.88, -3.54, 0.87], "In33": [-5.09, 0.44, 3.45], "O76": [2.52, -1.32, 5.81], "In34": [5.44, 3.28, 1.89], "O68": [3.66, 5.38, -1.45], "O114": [-5.18, 2.56, 3.87], "O95": [5.36, 5.13, 3.27]}}, "change of HSE06's formation energy in a cell of twice the area, eV": 0.05, "higher_forms_without_the_electronic_search": {"HSE06": [{"eV_higher": 0.17, "net_spin_moment_mu_B": 1, "new_bonds_angstrom": {"Ga17–O121": 1.82, "Ga17–N261": 1.93, "In25–O69": 2.47, "In25–N261": 2.09, "In29–O209": 2.19, "O245–N261": 1.32}, "broken_bonds_angstrom": {"Ga17–O245": 2.67, "Ga19–O121": 3.13, "In25–O245": 2.88, "In29–O121": 3.0, "In34–O209": 2.9}}], "r²SCAN": [{"eV_higher": 0.11, "net_spin_moment_mu_B": 1, "new_bonds_angstrom": {"Ga17–O121": 1.83, "Ga17–N261": 1.93, "In25–O69": 2.42, "In25–N261": 2.1, "In29–O209": 2.22, "O245–N261": 1.34}, "broken_bonds_angstrom": {"Ga17–O245": 2.68, "Ga19–O121": 3.08, "In25–O245": 2.89, "In29–O121": 2.87, "In34–O209": 2.81}}, {"eV_higher": 1.47, "net_spin_moment_mu_B": 1, "new_bonds_angstrom": {"In9–N261": 2.25, "Ga17–N261": 1.94, "In25–O118": 2.33, "O66–N261": 1.39}, "broken_bonds_angstrom": {"In4–O66": 3.78, "In30–O66": 2.82}}]}}, {"charge": "+1", "formation_energy_eV": {"HSE06": 3.45, "HISS": 3.1, "r²SCAN": 4.49}, "in_HSE06": {"net_spin_moment_mu_B": 0, "atoms": [{"atom": "N261", "bonds_angstrom": {"O121": 1.507, "Ga17": 1.852, "In9": 2.11, "Zn48": 2.169}, "bond_angles_degrees": [91.1, 96.9, 101.5, 111.2, 113.6, 141.7], "iao_charge": -0.7}, {"atom": "Zn48", "bonds_angstrom": {"O80": 1.964, "O66": 1.985, "O132": 2.008, "N261": 2.169}, "bond_angles_degrees": [79.2, 90.0, 94.0, 112.3, 129.5, 133.0], "iao_charge": 1.52, "iao_charge_in_the_clean_stack": 1.53}, {"atom": "O90", "bonds_angstrom": {"In2": 2.057, "In23": 2.058, "In28": 2.21}, "bond_angles_degrees": [95.1, 97.8, 142.5], "iao_charge": -0.91, "iao_charge_in_the_clean_stack": -0.95}], "new_bonds_angstrom": {"In9–N261": 2.11, "Ga17–N261": 1.85, "In25–O69": 2.42, "Zn48–N261": 2.17, "O121–N261": 1.51}, "broken_bonds_angstrom": {"Zn48–O90": 2.53}, "largest_move_of_a_host_atom_angstrom": {"within 5 Å": 0.56, "beyond": 0.32}, "localised_orbitals": [{"eV": 0.23, "spin": "both", "filling": 1.0, "share_on_the_near_atoms": 0.81, "largest_shares": {"N261": 0.28, "O121": 0.18, "O132": 0.13, "Ga17": 0.05}}, {"eV": 0.88, "spin": "both", "filling": 1.0, "share_on_the_near_atoms": 0.91, "largest_shares": {"N261": 0.45, "O121": 0.21}}], "included_correction_for_periodic_images_eV": 0.05, "near_atoms_angstrom": {"N261": [0.96, -0.21, 0.78], "Ga17": [1.67, 0.12, -0.9], "Zn48": [-0.25, 1.46, 1.45], "In9": [-0.27, -1.57, 1.82], "O245": [0.71, 0.96, -2.21], "O66": [-1.63, 1.98, 0.12], "In25": [-1.23, 1.44, -1.84], "O121": [2.2, -0.42, 1.6], "O83": [-2.23, -1.4, 0.96], "O118": [-0.81, -1.96, -2.09], "O132": [-0.39, 0.24, 3.03], "O122": [2.11, -1.56, -1.6], "Ga16": [0.68, -2.76, -1.3], "Zn56": [-2.38, -1.93, -0.95], "O260": [0.1, -3.18, 0.4], "O236": [2.96, 1.41, -0.56], "O80": [1.36, 2.36, 2.12], "O90": [-0.99, 2.83, 3.45], "In28": [0.85, 1.82, 4.13], "In23": [-3.03, 2.87, 3.74], "In2": [-0.64, 4.66, 4.31]}}, "change of HSE06's formation energy in a cell of twice the area, eV": 0.01, "higher_forms_without_the_electronic_search": {"HSE06": [{"eV_higher": 0.09, "net_spin_moment_mu_B": 0, "new_bonds_angstrom": {"In9–N261": 2.13, "Ga17–N261": 1.9, "In25–O69": 2.43, "In29–O209": 2.32, "Zn49–O99": 2.19, "Zn59–N261": 2.03, "O121–N261": 1.46}, "broken_bonds_angstrom": {"Ga19–O121": 3.18, "In34–O209": 2.69, "Zn59–O121": 2.92}}], "r²SCAN": [{"eV_higher": 0.13, "net_spin_moment_mu_B": 0, "new_bonds_angstrom": {"In9–N261": 2.14, "Ga17–N261": 1.91, "In25–O69": 2.4, "Zn59–N261": 2.03, "O121–N261": 1.49}, "broken_bonds_angstrom": {"In9–O121": 2.73, "Ga19–O121": 3.2, "Zn59–O121": 2.95}}, {"eV_higher": 0.2, "net_spin_moment_mu_B": 2, "new_bonds_angstrom": {"In9–N261": 2.25, "Ga17–N261": 1.91, "In25–O69": 2.41, "Zn48–N261": 2.21}}, {"eV_higher": 0.46, "net_spin_moment_mu_B": 0, "new_bonds_angstrom": {"Ga17–O121": 1.85, "Ga17–N261": 1.9, "In25–N261": 2.05, "In29–O209": 2.23, "Zn45–O245": 2.23, "Zn48–O101": 2.02, "Zn48–N261": 2.06, "O245–N261": 1.49}, "broken_bonds_angstrom": {"Ga17–O245": 2.67, "Ga19–O121": 2.91, "In25–O245": 2.96, "In29–O121": 2.71, "In34–O209": 2.79, "Zn45–O188": 2.5, "Zn48–O90": 3.45, "Zn48–O132": 3.46}}, {"eV_higher": 0.6, "net_spin_moment_mu_B": 0, "new_bonds_angstrom": {"In9–N261": 2.25, "Ga17–N261": 1.91, "In25–O118": 2.31, "In25–N261": 2.2, "O66–N261": 1.57}, "broken_bonds_angstrom": {"In4–O66": 3.4}}, {"eV_higher": 0.84, "net_spin_moment_mu_B": 0, "new_bonds_angstrom": {"In9–N261": 2.26, "Ga17–N261": 1.91, "In25–N261": 2.26, "Zn48–N261": 2.08}}, {"eV_higher": 1.34, "net_spin_moment_mu_B": 0, "new_bonds_angstrom": {"In9–N261": 2.32, "Ga17–O121": 1.91, "Ga17–N261": 1.89, "In25–N261": 2.18, "Zn43–O245": 2.13, "Zn45–O245": 2.08, "Zn48–N261": 2.15}, "broken_bonds_angstrom": {"In9–O121": 2.84, "Ga17–O245": 3.18, "Zn43–O133": 2.93, "Zn45–O68": 2.86, "Zn45–O188": 2.99}}]}}, {"charge": "0", "formation_energy_eV": {"HSE06": 4.92, "HISS": 5.02, "r²SCAN": 4.84}, "in_HSE06": {"net_spin_moment_mu_B": 1, "atoms": [{"atom": "N261", "bonds_angstrom": {"Ga17": 1.881, "In25": 2.208, "In9": 2.208}, "bond_angles_degrees": [90.0, 122.3, 144.9], "iao_charge": -0.7}], "new_bonds_angstrom": {"In9–N261": 2.21, "Ga17–N261": 1.88, "In25–N261": 2.21}, "largest_move_of_a_host_atom_angstrom": {"within 5 Å": 0.17, "beyond": 0.04}, "hirshfeld_spins": {"N261": 0.76}, "hyperfine_couplings_MHz": [{"atom": "Ga17", "isotope": "Ga-69", "isotropic": -137.2, "principal_values": [-145.2, -137.4, -128.9]}, {"atom": "N261", "isotope": "N-14", "isotropic": 24.8, "principal_values": [-14.1, -13.0, 101.5]}, {"atom": "Zn48", "isotope": "Zn-67", "isotropic": -20.6, "principal_values": [-24.5, -21.4, -16.1]}, {"atom": "O118", "isotope": "O-17", "isotropic": -10.9, "principal_values": [-20.0, -6.4, -6.3]}], "localised_orbitals": [{"eV": -0.1, "spin": "up", "filling": 1.0, "share_on_the_near_atoms": 0.63, "largest_shares": {"N261": 0.26, "O245": 0.08, "O121": 0.06, "O132": 0.06}}, {"eV": 0.15, "spin": "down", "filling": 1.0, "share_on_the_near_atoms": 0.79, "largest_shares": {"N261": 0.37, "O245": 0.09, "O132": 0.06}}, {"eV": 2.84, "spin": "down", "filling": 0.0, "share_on_the_near_atoms": 0.84, "largest_shares": {"N261": 0.57}}], "included_correction_for_periodic_images_eV": 0.0, "near_atoms_angstrom": {"N261": [0.0, 0.0, 0.0], "Ga17": [1.58, 0.26, -0.98], "In25": [-1.16, 1.0, -1.59], "In9": [-0.11, -1.39, 1.71], "Zn48": [-0.66, 1.86, 1.63], "O245": [0.81, 1.22, -2.38], "O66": [-1.83, 2.11, 0.11], "O83": [-2.26, -1.42, 1.03], "O118": [-0.85, -1.87, -2.09], "O132": [-0.39, 0.31, 2.9], "O122": [2.05, -1.45, -1.57], "O121": [2.37, -0.76, 1.76], "Ga16": [0.67, -2.69, -1.32], "O260": [0.13, -3.07, 0.41], "Zn56": [-2.39, -1.98, -0.87], "O236": [2.88, 1.42, -0.45], "O80": [1.26, 2.29, 2.03]}}, "change of HSE06's formation energy in a cell of twice the area, eV": 0.0, "higher_forms_without_the_electronic_search": {"r²SCAN": [{"eV_higher": 0.32, "net_spin_moment_mu_B": 1, "new_bonds_angstrom": {"In5–O260": 2.35, "In9–N261": 2.29, "Ga17–O121": 1.91, "Ga17–N261": 1.89, "In25–O69": 2.39, "In25–N261": 2.17, "Zn43–O245": 2.07, "Zn45–O245": 2.12, "Hf144–O195": 2.5}, "broken_bonds_angstrom": {"In5–O195": 3.42, "Ga17–O245": 3.12, "Ga19–O121": 2.61, "In25–O116": 3.07, "Zn43–O133": 2.73, "Zn45–O188": 2.8}}, {"eV_higher": 1.05, "net_spin_moment_mu_B": 1, "new_bonds_angstrom": {"In9–N261": 2.27, "Ga17–O101": 1.94, "Ga17–N261": 1.92, "In25–O118": 2.37, "In25–N261": 2.15, "Zn48–N261": 2.32}, "broken_bonds_angstrom": {"Ga17–O122": 3.44}}]}}, {"charge": "−1", "formation_energy_eV": {"HSE06": 6.65, "HISS": 7.41, "r²SCAN": 5.76}, "in_HSE06": {"net_spin_moment_mu_B": 0, "atoms": [{"atom": "N261", "bonds_angstrom": {"Ga17": 1.834, "Zn48": 2.088, "In9": 2.096, "In25": 2.127}, "bond_angles_degrees": [90.8, 90.9, 96.6, 116.8, 122.0, 141.5], "iao_charge": -1.11}, {"atom": "In5", "bonds_angstrom": {"O250": 2.012, "O105": 2.055, "O249": 2.071, "O260": 2.373, "O218": 2.477}, "iao_charge": 1.18, "iao_charge_in_the_clean_stack": 1.2}, {"atom": "O191", "bonds_angstrom": {"Ga11": 1.835, "Zn41": 1.981, "In26": 2.217}, "bond_angles_degrees": [101.9, 107.7, 119.5], "iao_charge": -0.93, "iao_charge_in_the_clean_stack": -0.92}, {"atom": "O195", "bonds_angstrom": {"In2": 2.138, "In15": 2.147, "Hf143": 2.176, "Hf144": 2.496}, "bond_angles_degrees": [84.6, 92.4, 95.0, 103.9, 114.8, 141.3], "iao_charge": -0.84, "iao_charge_in_the_clean_stack": -0.85}, {"atom": "In9", "bonds_angstrom": {"O132": 2.071, "N261": 2.096, "O260": 2.166, "O83": 2.222, "O121": 2.426, "O250": 2.492}, "iao_charge": 1.1, "iao_charge_in_the_clean_stack": 1.18}, {"atom": "O218", "bonds_angstrom": {"Ga20": 2.055, "In15": 2.089, "Zn42": 2.12, "In5": 2.477}, "bond_angles_degrees": [78.0, 94.1, 95.9, 99.3, 156.1, 157.5], "iao_charge": -0.93, "iao_charge_in_the_clean_stack": -0.91}], "new_bonds_angstrom": {"In5–O260": 2.37, "In9–N261": 2.1, "Ga17–N261": 1.83, "In25–N261": 2.13, "Zn48–N261": 2.09, "Hf144–O195": 2.5}, "broken_bonds_angstrom": {"In5–O191": 2.56, "In5–O195": 3.36, "In9–O218": 2.81}, "largest_move_of_a_host_atom_angstrom": {"within 5 Å": 0.62, "beyond": 0.46}, "localised_orbitals": [{"eV": 0.18, "spin": "both", "filling": 1.0, "share_on_the_near_atoms": 0.79, "largest_shares": {"N261": 0.38, "Ga17": 0.07, "O245": 0.06, "O132": 0.06}}, {"eV": 0.43, "spin": "both", "filling": 1.0, "share_on_the_near_atoms": 0.82, "largest_shares": {"N261": 0.38, "O245": 0.1, "O66": 0.08, "O121": 0.06}}, {"eV": 0.85, "spin": "both", "filling": 1.0, "share_on_the_near_atoms": 0.88, "largest_shares": {"N261": 0.51, "Zn48": 0.1}}], "included_correction_for_periodic_images_eV": 0.01, "near_atoms_angstrom": {"N261": [0.0, 0.28, 0.05], "Ga17": [1.52, 0.33, -0.97], "In9": [-0.07, -1.17, 1.57], "In25": [-1.15, 1.05, -1.56], "Zn48": [-0.47, 1.78, 1.42], "O83": [-2.22, -1.42, 1.05], "O245": [0.84, 1.3, -2.41], "O122": [2.02, -1.4, -1.55], "O66": [-1.92, 2.2, 0.07], "O118": [-0.86, -2.0, -2.04], "O132": [-0.36, 0.33, 2.97], "O121": [2.31, -0.79, 1.77], "Ga16": [0.7, -2.68, -1.24], "O260": [0.28, -3.06, 0.57], "Zn56": [-2.41, -1.95, -0.85], "O236": [2.91, 1.43, -0.45], "O80": [1.35, 2.31, 2.09], "O250": [0.82, -2.03, 3.73], "O218": [-1.4, -3.26, 2.89], "Ga20": [-3.19, -2.36, 2.44], "In5": [1.02, -3.76, 2.72], "Zn42": [-1.32, -4.48, 1.16], "O105": [2.63, -4.76, 1.91], "In15": [-1.32, -2.84, 4.94], "O249": [-0.01, 5.48, 2.35], "In2": [-0.64, 4.68, 4.23], "In26": [4.27, -4.1, 3.2], "O191": [2.6, -4.36, 4.64], "O195": [-0.44, -4.69, 5.6], "Zn41": [3.13, -3.13, 6.11], "Ga11": [2.3, 4.99, 5.39], "Hf143": [0.43, -4.19, 7.53], "Hf144": [-2.6, 5.49, 6.53]}}, "change of HSE06's formation energy in a cell of twice the area, eV": 0.01, "higher_forms_without_the_electronic_search": {"r²SCAN": [{"eV_higher": 0.23, "net_spin_moment_mu_B": 0, "new_bonds_angstrom": {"In5–O260": 2.44, "In9–N261": 2.2, "Ga17–O121": 1.93, "Ga17–N261": 1.83, "In25–N261": 2.11, "Zn43–O245": 2.08, "Zn45–O245": 2.07, "Zn48–N261": 2.1, "Hf144–O195": 2.53}, "broken_bonds_angstrom": {"In5–O195": 3.33, "In9–O121": 2.85, "Ga17–O245": 3.21, "Zn43–O133": 2.98, "Zn45–O68": 2.82, "Zn45–O188": 2.93}}, {"eV_higher": 0.87, "net_spin_moment_mu_B": 0, "new_bonds_angstrom": {"In5–O260": 2.24, "In9–N261": 2.07, "Ga17–O101": 1.96, "Ga17–N261": 1.84, "In25–N261": 2.09, "In40–O122": 2.24, "Zn48–N261": 2.14, "Hf144–O195": 2.47}, "broken_bonds_angstrom": {"In5–O191": 2.9, "In5–O195": 3.46, "In9–O250": 2.91, "Ga17–O122": 4.36, "In40–O206": 2.71, "Zn42–O260": 2.4}}]}}], "agreement_of_the_functionals": {"formation_energies_of_one_sign": "4 of 7"}, "run_times": ["r²SCAN relaxation in our DFT code, 40 runs (260 atoms): 135 to 2,042 s each on 16 vCPUs (AMD EPYC, Intel Xeon).", "search of the defect's forms with the learned potential PET-MAD, 2 runs (260 atoms): 293 to 353 s each on 16 vCPUs (AMD EPYC).", "r²SCAN single point with a search for lower states in our DFT code, 6 runs (260 atoms): 192 to 490 s each on 32 vCPUs (AMD EPYC, Intel Xeon).", "r²SCAN rough single points on the proposed forms in our DFT code, 5 runs (260 atoms): 54 to 459 s each on 16 vCPUs (AMD EPYC, Intel Xeon).", "relaxations with a learned potential, and not DFT, 11 runs (260 atoms): 7 to 20 s each on one shared H100.", "r²SCAN relaxation in our DFT code, 10 runs (260 atoms): 18 to 33 s each on one H100.", "r²SCAN single point with a search for lower states in our DFT code, 2 runs (260 atoms): 24 to 32 s each on one H100.", "HSE06 relaxation in our DFT code, 9 runs (260 atoms): 21 to 47 s each on one H200.", "HSE06 single point with a search for lower states in our DFT code (260 atoms): 1,199 s on 32 vCPUs (AMD EPYC).", "HSE06 relaxation in our DFT code, 12 runs (260 to 520 atoms): 29 to 197 s each on one H100.", "HSE06 single point with a search for lower states in our DFT code, 10 runs (260 atoms): 66 to 388 s each on one H100.", "HSE06 single point with a search for lower states in our DFT code, 5 runs (260 atoms): 61 to 151 s each on one H200.", "HISS single point with a search for lower states in our DFT code, 2 runs (260 atoms): 79 to 87 s each on one H100.", "HISS single point with a search for lower states in our DFT code (260 atoms): 1,479 s on 32 vCPUs (AMD EPYC).", "HISS single point with a search for lower states in our DFT code, 5 runs (260 atoms): 76 to 207 s each on one H200.", "TASK single point with a search for lower states in our DFT code, 2 runs (260 atoms): 29 to 37 s each on one H100.", "TASK single point with a search for lower states in our DFT code, 6 runs (260 atoms): 177 to 404 s each on 32 vCPUs (AMD EPYC)."]}